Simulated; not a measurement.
{"formula": "ZrPd", "space_group": "Cmcm", "property": "relaxed structure and ground state", "method": {"name": "r²SCAN", "program": "dft", "in_general": "The crystal is relaxed with density functional theory in a plane-wave PAW code, using r²SCAN, a meta-GGA functional, with spin. DFT starts from a learned potential's guess (PET-MAD or PET-OMat) where that lies near the starting structure, and from the starting structure too where the guess goes far. A few collinear magnetic orders are tried wherever a moment survives, and the relaxation keeps the starting symmetry unless such an order lowers it. All this is at 0 K, for perfectly ordered crystals, without zero-point energy, spin–orbit coupling, a Hubbard U or long-range dispersion forces."}, "structure": {"cell": {"a": 3.369, "b": 10.413, "c": 4.338}, "sites": [["Zr", "4c", 0, 0.1408, 0.25], ["Pd", "4c", 0, 0.4109, 0.25]], "relaxed_in": "r²SCAN", "starting_structure": "a calculated one from the Materials Project", "before_relaxation": {"space_group": "Cmcm", "cell": {"a": 3.377, "b": 10.417, "c": 4.333}, "sites": [["Zr", "4c", 0, 0.1408, 0.25], ["Pd", "4c", 0, 0.4108, 0.25]]}}, "values": {"volume_Å3_per_atom": 19.02, "density_g_per_cm3": 8.63, "formation_energy_eV_per_atom": -0.68, "cohesive_energy_eV_per_atom": 5.58, "band_gap_eV": 0.0, "magnetic_order": "none"}, "notes_on_the_results": {"notes": ["Relaxed ZrPd: space group Cmcm, 4 atoms in the primitive cell, 19.02 Å³ per atom, 8.63 g/cm³", "Neighbours: Zr has 7 Pd (4 at 2.80, 1 at 2.81 and 2 at 2.93 Å) and 8 Zr (2 at 3.37, 4 at 3.57 and 2 at 3.65 Å). Pd has 7 Zr (4 at 2.80, 1 at 2.81 and 2 at 2.93 Å) and 2 Pd at 2.85 Å.", "Formation energy: −0.680 eV per atom, from ω-Zr (space group P6/mmm, lower in r²SCAN than its usual form) and fcc Pd (space group Fm-3m, ferromagnetic in r²SCAN, unlike the real metal; the moments lower it by about 10 meV per atom).", "Magnetism: no moments. No lower state came from starting with parallel or opposed spins.", "Band gap (r²SCAN): none, so it is a metal. The density of states at the Fermi level, averaged over about 0.1 eV, is 0.51 per eV per atom."]}, "run_times": {"this_calculation": ["r²SCAN single point, 7 runs (4 atoms): from 5 s (432 k-points, light settings) to 13 s (432 k-points, spin-polarised, light settings) on 4 vCPUs, summing to 57 s.", "r²SCAN single point, 2 runs (8 atoms, spin-polarised, light settings): 9 s (240 k-points) and 14 s (216 k-points) on 16 vCPUs (Intel Xeon).", "r²SCAN single point, 2 runs (8 atoms, spin-polarised, light settings): 3 s (216 k-points) and 3 s (240 k-points) on one H100 GPU.", "r²SCAN relaxation (4 atoms, 480 k-points, 6 steps): 3 s on one H100 GPU.", "r²SCAN relaxation (4 atoms, 3,000 k-points, 4 steps): 13 s on 16 vCPUs (Intel Xeon).", "r²SCAN single point with band energies (4 atoms, 576 k-points, bands at 462 k-points): 8 s on 16 vCPUs (Intel Xeon).", "Together these used 16 vCPU-minutes and 9 s of an H100."]}}